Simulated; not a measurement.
{"formula": "LaMg2Ni", "space_group": "Cmcm", "property": "surface energy and work function", "of": {"face": "(0 1 0)", "termination": "La, with 2 Mg at 1.04 Å beneath it as cut"}, "method": {"name": "r²SCAN on a slab", "program": "dft", "known_error": "In our r²SCAN tests, work functions were 0.2 eV too low on average and up to 0.7 (37 faces of 16 crystals), and five elements' mean surface energies within 21% of measurement; compounds' are untested."}, "notes": ["The slab has no spin, so any moment that Ni would take up at the face is left out.", "The surface stress is rough: in our test on one face of a metal, it went from 0.8 to 1.9 N/m with the mesh and the thickness.", "The cut breaks 22.6 La–Mg (3.44 Å), 5.6 La–Ni (2.75 Å) and 5.6 Mg–Mg (3.30 Å) bonds per nm², for the two new faces together.", "The slab is bare and stoichiometric. A learned potential (PET-OMat) chose its cut and starting positions, from which r²SCAN relaxed it. A reconstruction may have been missed, and no other thickness was tried."], "structure": {"cell": {"a": 4.308, "b": 10.076, "c": 8.223}, "sites": [["La", "4c", 0, 0.0549, 0.25], ["Mg", "8f", 0, 0.3425, 0.0546], ["Ni", "4c", 0, 0.7818, 0.25]], "relaxed_in": "r²SCAN", "starting_structure": "a measured one from the Crystallography Open Database", "slab": {"atoms": 24, "thickness_A": 15.1, "surface_cell": {"a": 4.31, "b": 8.22, "gamma": 90.0}}}, "values": {"surface_energy_J_per_m2": 0.92, "work_function_eV": 2.65, "tensile_surface_stress_averaged_over_directions_N_per_m": 1.3, "outer_atoms_move_out_from_slab_middle_A": {"La": -0.03}}, "ground_state": {"method": "r²SCAN", "program": "dft", "energy_above_hull_meV_per_atom": 0, "magnetic_order": "none"}, "run_times": {"this_property": ["The learned potential PET-OMat, first guess at the structure, which DFT may not use (8 atoms): 8 s on 4 vCPUs (AMD EPYC).", "The learned potential PET-OMat, screening and relaxations of candidate slabs, 3 runs (at most 112 atoms): from 20 s (1 face) to 3.4 min (13 faces) on 16 vCPUs, summing to 4.2 min.", "r²SCAN relaxation in a fixed cell, 3 runs (cell with vacuum): from 25 s (16 atoms, 81 k-points, 4 steps) to 60 s (40 atoms, 20 k-points, 5 steps) on 16 vCPUs (AMD EPYC), summing to 2.1 min.", "r²SCAN single point, 6 runs: from 14 s (8 atoms, 1,183 k-points) to 71 s (8 atoms, 1,302 k-points) on 16 vCPUs (AMD EPYC), summing to 3.8 min.", "Together these used 2.7 vCPU-hours.", "These runs were for 3 cuts of its faces together."]}}